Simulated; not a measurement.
{"film": "amorphous SiO₂ with one OH group to six Si", "guest": "Cu", "charge": "+1", "method": "Plane-wave PAW DFT in our DFT code, at Γ, in fixed periodic cells with one added atom of the guest. Many starts were proposed by a learned potential, and r²SCAN found every structure here, with a cutoff of 330 eV, coarse grids and a held total spin. Energies are single points at those structures, with a free spin and the program's search for lower electronic states, in r²SCAN, r²SCAN+rVV10 and PBEsol at 570 eV, and in HSE06 and DD-PBE0 at 510 eV. (The cutoffs are smooth, and the program's warnings quote their upper ends, 10% higher.) Another method may prefer another site, spin or path than r²SCAN's. DD-PBE0 is PBE0 with 1/ε∞ of exact exchange, here 0.47. A full shell with a wide gap was tested for a magnetic state only in r²SCAN. There is no spin–orbit coupling, and no thermal or zero-point term. A cell's highest filled and lowest empty Kohn–Sham levels are given where they lie at the guest, shifted for its images, which can put them outside the gap.", "cells": "The film is modelled by 5 periodic cells, with no surface, which were chosen from 12 for a low energy and a wide gap. Each was built from chosen groups, with no dangling bond, by Wooten, Winer and Weaire's bond switching on our own rough springs, at a chosen 2.15 g/cm³, so its chemistry is assumed, and a deposited film has more defects. The learned potential PET-MAD-S 1.6 then relaxed each, with or without a brief anneal, and kept whichever of 60 or more local disturbances lowered it, and r²SCAN+rVV10 relaxed it to zero stress. This record uses 3 of them.", "check_against_measurements": "This film and charge haven't been checked. In the method's main check, which it missed, singly charged ions' barriers in SiO₂ and As₂Se₃ were about a quarter too low. Six looser comparisons were from 56% too low to 31% too high, and four disputed or doubtful measurements were missed by factors of 2 to 9.", "known_errors": "Cells' barriers scatter by a median 21% of their mean. A missed chain leaves a barrier too high, and a missed site too low. Searched twice as hard from another seed, 11 barriers under 2.8 eV moved by a mean of 7% (37% at worst). Higher ones are usually too high: 11 moved by a mean of 12% (39% at worst), mostly downwards. The RPA, at r²SCAN's structures, differed from 113 full shells' barriers by a mean of 4%, and VASP's r²SCAN from 14 barriers by 1%. In cells four times as large, 9 barriers at charge +1 moved by a mean of 1.4%, and 3 other saddles weren't found again. Real films have rarer and deeper traps, and other defects, than a few small cells do.", "film_alone": {"atoms_in_a_cell": {"Si": 36, "O": 75, "H": 6}, "density_g_per_cm3": 2.2, "r²SCAN_permittivity_at_Γ_as_a_median_of_three_cells": {"static": 3.94, "optical": 2.13}, "gap_at_Γ_eV": {"r²SCAN": 6.36, "r²SCAN+rVV10": 6.23, "PBEsol": 5.64, "HSE06": 7.5, "DD-PBE0": 10.59}}, "definitions": "A cell's barrier is the highest top on the lowest chain of hops found that takes the guest from its lowest site to a site at least 10 Å away, and counts from the lowest site. The search, in r²SCAN, pulled the guest from the low sites in many directions, ran elastic bands between some of them, converged the saddles that mattered, and relaxed to both sides of each. The other methods were run only at the first site and r²SCAN's one or two highest tops, so they can miss their own highest. It's that atom's own barrier, with no field and no other defect. The charge is the whole cell's, and the barrier has no correction for its images. The film's strain energy is that of its atoms as they stand, with the guest taken away, over the untouched film. Its lasting change compares the last site with the first, each emptied and relaxed. Two of the film's atoms count as bonded up to 0.33 Å over their covalent radii's sum, unless both are Si, Ge, B or P and they share two or more N, O or C neighbours. A bond is listed as broken or made only if their distance also changes by over 0.5 Å, and a metal's contacts with metals, Si or Ge aren't listed.", "this_charge's_mean_energy_over_the_stablest_at_mid-gap_eV": {"r²SCAN": 0.0, "HSE06": 0.0}, "mean_barrier_eV": {"r²SCAN": 0.92, "r²SCAN+rVV10": 0.95, "PBEsol": 0.96, "HSE06": 0.8, "DD-PBE0": 0.75}, "methods_spread_percent_of_r²SCAN's": 23, "methods_agree_on_the_cells'_order": false, "rates": {"about": "log₁₀ of the rate a second of such a move, from each method's mean barrier, with an assumed prefactor of 10¹³ a second, no field, and the film and the charge unchanged. An error of 0.2 eV is 1.5 powers of ten at 400 °C.", "100 °C": {"r²SCAN": 0.6, "r²SCAN+rVV10": 0.2, "PBEsol": 0.0, "HSE06": 2.2, "DD-PBE0": 2.9, "r²SCAN's_slowest_and_fastest_cells": [-1.0, 2.5]}, "400 °C": {"r²SCAN": 6.1, "r²SCAN+rVV10": 5.9, "PBEsol": 5.8, "HSE06": 7.0, "DD-PBE0": 7.4, "r²SCAN's_slowest_and_fastest_cells": [5.2, 7.2]}}, "by_cell": {"cell 1": {"search": "354 pulls and 11 bands met 113 sites and 38 converged saddles, in 12,091 force calls, of which the last 4,148 gained little or nothing.", "barrier_eV": {"r²SCAN": 0.94, "r²SCAN+rVV10": 0.97, "PBEsol": 1.04, "HSE06": 0.88, "DD-PBE0": 0.81, "RPA on r²SCAN's orbitals, at Γ only, with a screening cutoff of 400 eV": 0.9}, "r²SCAN": {"lowest_site": {"film's_bonds_changed": "none", "neighbours_Å": "O 1.92, O 1.95, O 2.37", "guest's_Bader_charge_e": 0.75, "cell's_moment_μB": 0, "highest_filled_level": {"over_the_film's_valence_edge_eV": 1.81, "share_on_the_guest": 0.86}, "film's_strain_energy_eV": 0.52, "atoms_within_3.6_Å_of_the_guest_xyz": "O -0.02 -1.81 -0.64; O -0.60 1.83 0.30; O 2.23 0.53 -0.61; H 0.57 -1.90 -1.41; H -0.75 2.17 1.22; O -2.57 0.41 -0.44; Si -1.93 1.87 -0.70; O 2.71 -1.40 0.93; Si 3.01 -0.92 -0.57; Si -0.20 -3.22 0.22; O -1.40 1.92 -2.21; O 0.13 0.06 -3.26; Si 2.76 1.77 0.33; O 2.24 1.60 1.82"}, "highest_top": {"distance_from_the_lowest_site_Å": 8.3, "film's_bonds_changed_since_then": "none", "neighbours_Å": "O 1.95, O 2.50, O 2.56", "guest's_Bader_charge_e": 0.8, "cell's_moment_μB": 0, "highest_filled_level": {"over_the_film's_valence_edge_eV": 1.31, "share_on_the_guest": 0.91}, "lowest_empty_level": {"over_the_film's_valence_edge_eV": 3.99, "share_on_the_guest": 0.58}, "film's_strain_energy_eV": 0.52, "atoms_within_3.6_Å_of_the_guest_xyz": "O 0.80 0.10 1.78; O 0.24 -2.40 -0.67; H 0.40 0.75 2.41; O -0.16 2.52 -0.40; O 2.47 -1.05 -1.14; Si 1.85 -2.32 -0.33; O 2.00 -2.11 1.28; Si 2.03 -0.88 2.33; H -1.17 -1.19 2.75; O -1.46 -1.91 2.17; O -2.13 1.85 -2.00; Si 0.83 3.46 0.54"}, "hops": [{"top_eV": 0.63, "neighbours_at_the_top_Å": "O 2.05, O 2.06, O 2.09", "next_site_eV": 0.22, "neighbours_there_Å": "O 1.85, O 1.87", "guest_moves_Å": 4.2, "film's_largest_move_Å": 2.6, "lesser_sites_passed": 6}, {"top_eV": 0.59, "top_is": "a site with next to no barrier beside it", "neighbours_at_the_top_Å": "O 2.04, O 2.05, O 2.21", "next_site_eV": 0.23, "neighbours_there_Å": "O 1.84, O 1.87", "guest_moves_Å": 0.0, "film's_largest_move_Å": 0.9, "lesser_sites_passed": 1}, {"top_eV": 0.9, "top_is": "the highest point of a pull or a band, as no saddle converged", "neighbours_at_the_top_Å": "O 1.98, O 2.02, O 2.11, O 2.45", "next_site_eV": 0.12, "neighbours_there_Å": "O 1.99, O 2.08, O 2.11, O 2.32", "guest_moves_Å": 3.3, "film's_largest_move_Å": 2.8}, {"top_eV": 0.65, "top_is": "the highest point of a pull or a band, as no saddle converged", "neighbours_at_the_top_Å": "O 1.97, O 1.98, O 2.40", "next_site_eV": 0.08, "neighbours_there_Å": "O 1.99, O 2.02, O 2.20, O 2.40", "guest_moves_Å": 0.2, "film's_largest_move_Å": 1.5}, {"top_eV": 0.94, "neighbours_at_the_top_Å": "O 1.95, O 2.50, O 2.56", "next_site_eV": 0.51, "neighbours_there_Å": "O 1.88, O 1.91", "guest_moves_Å": 2.1, "film's_largest_move_Å": 1.7, "lesser_sites_passed": 2}, {"top_eV": 0.82, "neighbours_at_the_top_Å": "O 2.01, O 2.09, O 2.50", "next_site_eV": 0.78, "neighbours_there_Å": "O 1.94, O 1.97", "guest_moves_Å": 2.1, "film's_largest_move_Å": 0.3, "lesser_sites_passed": 1}], "film's_bonds_changed_at_the_end": "none", "lasting_change_in_the_film_eV": 0.0}}, "cell 2": {"search": "262 pulls and 12 bands met 142 sites and 47 converged saddles, in 12,406 force calls, of which the last 3,836 gained little or nothing.", "barrier_eV": {"r²SCAN": 1.04, "r²SCAN+rVV10": 1.08, "PBEsol": 0.97, "HSE06": 0.87, "DD-PBE0": 0.84}, "r²SCAN": {"lowest_site": {"film's_bonds_changed": "none", "neighbours_Å": "O 1.89, O 1.93", "guest's_Bader_charge_e": 0.75, "cell's_moment_μB": 0, "highest_filled_level": {"over_the_film's_valence_edge_eV": 1.22, "share_on_the_guest": 0.89}, "film's_strain_energy_eV": 0.58, "atoms_within_3.6_Å_of_the_guest_xyz": "O 1.52 -0.28 -1.10; O -1.59 0.12 1.09; H 2.37 -0.50 -0.69; O 0.14 -1.07 2.51; Si -1.32 -0.43 2.65; O -0.12 -0.21 -3.02; Si -3.08 0.13 0.30; Si 1.44 -0.01 -2.76; O -2.79 0.99 -1.03; O -0.18 3.22 0.59"}, "highest_top": {"distance_from_the_lowest_site_Å": 8.5, "film's_bonds_changed_since_then": "none", "neighbours_Å": "O 2.02, O 2.25", "guest's_Bader_charge_e": 0.8, "cell's_moment_μB": 0, "highest_filled_level": {"over_the_film's_valence_edge_eV": 1.5, "share_on_the_guest": 0.91}, "lowest_empty_level": {"over_the_film's_valence_edge_eV": 4.0, "share_on_the_guest": 0.6}, "film's_strain_energy_eV": 0.63, "atoms_within_3.6_Å_of_the_guest_xyz": "O 0.14 -0.10 -2.02; O 0.19 2.23 -0.17; H 0.95 2.41 0.41; O 0.31 -2.43 1.20; O 2.54 0.73 -1.15; H 0.99 -2.09 1.81; Si 1.54 0.74 -2.41; Si -0.60 -1.20 -3.03; O 2.75 1.73 1.25; Si 0.18 3.10 -1.60; O -1.97 -1.72 -2.37; O 3.38 -0.78 0.73; Si 3.47 0.72 0.16"}, "hops": [{"top_eV": 0.88, "neighbours_at_the_top_Å": "O 1.90, O 2.06", "next_site_eV": 0.18, "neighbours_there_Å": "O 1.89, O 1.94, O 2.36", "guest_moves_Å": 4.1, "film's_largest_move_Å": 1.4, "lesser_sites_passed": 2}, {"top_eV": 0.58, "neighbours_at_the_top_Å": "O 1.98, O 2.12", "next_site_eV": 0.21, "neighbours_there_Å": "O 1.93, O 1.95", "guest_moves_Å": 2.3, "film's_largest_move_Å": 1.3}, {"top_eV": 0.87, "neighbours_at_the_top_Å": "O 2.18, O 2.24, O 2.35", "next_site_eV": 0.23, "neighbours_there_Å": "O 1.99, O 2.01", "guest_moves_Å": 6.3, "film's_largest_move_Å": 1.8, "lesser_sites_passed": 6}, {"top_eV": 0.43, "neighbours_at_the_top_Å": "O 2.00, O 2.18, O 2.40", "next_site_eV": 0.15, "neighbours_there_Å": "O 1.89, O 1.93", "guest_moves_Å": 2.0, "film's_largest_move_Å": 0.7, "lesser_sites_passed": 1}, {"top_eV": 1.04, "neighbours_at_the_top_Å": "O 2.02, O 2.25", "next_site_eV": 0.82, "neighbours_there_Å": "O 2.03, O 2.10, O 2.13", "guest_moves_Å": 3.3, "film's_largest_move_Å": 0.6, "lesser_sites_passed": 1}, {"top_eV": 1.0, "neighbours_at_the_top_Å": "O 1.99, O 2.09, O 2.55", "next_site_eV": 0.01, "neighbours_there_Å": "O 1.89, O 1.94", "guest_moves_Å": 3.2, "film's_largest_move_Å": 1.0, "lesser_sites_passed": 1}], "film's_bonds_changed_at_the_end": "none", "lasting_change_in_the_film_eV": 0.03}}, "cell 3": {"search": "167 pulls and 6 bands met 81 sites and 22 converged saddles, in 5,516 force calls, of which the last 3,563 gained little or nothing.", "barrier_eV": {"r²SCAN": 0.78, "r²SCAN+rVV10": 0.8, "PBEsol": 0.88, "HSE06": 0.65, "DD-PBE0": 0.62}, "r²SCAN": {"lowest_site": {"film's_bonds_changed": "none", "neighbours_Å": "O 1.91, O 1.92", "guest's_Bader_charge_e": 0.74, "cell's_moment_μB": 0, "highest_filled_level": {"over_the_film's_valence_edge_eV": 1.19, "share_on_the_guest": 0.88}, "film's_strain_energy_eV": 0.55, "atoms_within_3.6_Å_of_the_guest_xyz": "O 1.45 1.04 -0.67; O -1.51 -1.01 0.64; H 1.51 1.84 -0.09; O -0.84 2.51 -0.67; O 1.00 1.04 2.38; Si -2.50 -1.43 -0.65; Si -1.95 -0.97 2.28; O -2.88 -0.12 -1.52; O -1.61 -2.40 -1.61; O -0.61 -0.86 3.17; Si 2.67 1.06 -1.78; O -1.16 1.23 -2.95; Si 0.73 2.62 2.24; Si 0.83 -0.17 3.47; O -0.82 2.91 1.90"}, "highest_top": {"distance_from_the_lowest_site_Å": 3.8, "film's_bonds_changed_since_then": "none", "neighbours_Å": "O 2.08, O 2.25, O 2.26", "guest's_Bader_charge_e": 0.79, "cell's_moment_μB": 0, "highest_filled_level": {"over_the_film's_valence_edge_eV": 1.59, "share_on_the_guest": 0.91}, "lowest_empty_level": {"over_the_film's_valence_edge_eV": 4.72, "share_on_the_guest": 0.38}, "film's_strain_energy_eV": 0.91, "atoms_within_3.6_Å_of_the_guest_xyz": "O 1.23 -1.01 1.34; O 0.41 1.13 -1.90; O -1.79 0.45 -1.31; H -2.67 0.06 -1.29; O 0.96 -2.74 -0.74; Si 1.20 -2.62 0.84; Si -1.01 0.90 -2.69; O -1.72 -1.32 2.09; O -2.62 0.97 1.40; O 2.65 2.02 -0.95; Si 1.66 2.15 -2.22; Si 1.84 -0.76 2.91"}, "hops": [{"top_eV": 0.66, "neighbours_at_the_top_Å": "O 1.98, O 2.33, O 2.34, O 2.38", "next_site_eV": 0.45, "neighbours_there_Å": "O 1.93, O 2.01, O 2.33", "guest_moves_Å": 2.1, "film's_largest_move_Å": 1.1}, {"top_eV": 0.78, "neighbours_at_the_top_Å": "O 2.08, O 2.25, O 2.26", "next_site_eV": 0.07, "neighbours_there_Å": "O 1.96, O 1.97, O 2.43", "guest_moves_Å": 5.2, "film's_largest_move_Å": 0.9, "lesser_sites_passed": 2}, {"top_eV": 0.66, "neighbours_at_the_top_Å": "O 1.96, O 2.15, O 2.17, O 2.48", "next_site_eV": 0.46, "neighbours_there_Å": "O 1.87, O 1.92, O 2.34", "guest_moves_Å": 3.1, "film's_largest_move_Å": 1.4}, {"top_eV": 0.64, "neighbours_at_the_top_Å": "O 1.94, O 1.99, O 2.36", "next_site_eV": 0.47, "neighbours_there_Å": "O 1.85, O 1.88, O 2.56", "guest_moves_Å": 1.4, "film's_largest_move_Å": 2.1, "lesser_sites_passed": 2}, {"top_eV": 0.68, "neighbours_at_the_top_Å": "O 1.92, O 2.04, O 2.31", "next_site_eV": 0.61, "neighbours_there_Å": "O 1.91, O 1.97, O 2.33", "guest_moves_Å": 1.4, "film's_largest_move_Å": 1.0}], "film's_bonds_changed_at_the_end": "none", "lasting_change_in_the_film_eV": 0.12}}}, "run_times": ["further relaxations at one charge, in r²SCAN at the searches' cutoff, in our DFT code, 3 runs (118 atoms): 62 to 70 s each on one H200.", "a stretch of the search for hops, in r²SCAN at the searches' cutoff, in our DFT code, 3 runs (118 atoms): 575 to 1,318 s each on one H200.", "bands that could complete a lower chain, in r²SCAN at the searches' cutoff, in our DFT code, 3 runs (118 atoms): 28 to 42 s each on one H100.", "single points in r²SCAN, with the search for lower states, in our DFT code, 12 runs (117 to 118 atoms): 57 to 472 s each on 8 vCPUs (AMD EPYC, AMD EPYC 9755, Intel Xeon).", "single points in r²SCAN, then r²SCAN+rVV10, then PBEsol, with the search for lower states, in our DFT code, 9 runs (118 atoms): 122 to 151 s each on 8 vCPUs (AMD EPYC, AMD EPYC 9755).", "single points in HSE06, then DD-PBE0, with the search for lower states, in our DFT code, 7 runs (118 atoms): 15 to 23 s each on one H200.", "relaxations of the film with the guest taken out, in r²SCAN at the searches' cutoff, in our DFT code, 3 runs (117 atoms): 226 to 464 s each on 4 vCPUs (AMD EPYC, AMD EPYC 9755, Intel Xeon).", "single point with r²SCAN, then the RPA, in our DFT code, 3 runs (118 atoms): 47 to 53 s each on one H200.", "a stretch of the search for hops, in r²SCAN at the searches' cutoff, in our DFT code (118 atoms): 480 s on one H100.", "single points in HSE06, then DD-PBE0, with the search for lower states, in our DFT code, 2 runs (118 atoms): 16 to 22 s each on one H100."]}